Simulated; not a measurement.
{"formula": "PdBe", "space_group": "Pm-3m", "property": "surface energy and work function", "of": {"face": "(1 1 1)", "terminations": ["Be, with Pd at 0.81 Å beneath it as cut", "Pd, with Be at 0.81 Å beneath it as cut"]}, "method": {"name": "r²SCAN on a slab", "program": "dft", "known_error": "In our r²SCAN tests, work functions were 0.2 eV too low on average and up to 0.7 (37 faces of 16 crystals), and five elements' mean surface energies within 21% of measurement; compounds' are untested."}, "notes": ["The surface stress is rough: in our test on one face of a metal, it went from 0.8 to 1.9 N/m with the mesh and the thickness.", "The cut breaks 43.8 Pd–Be (2.44 Å), 21.9 Be–Be (2.81 Å) and 21.9 Pd–Pd (2.81 Å) bonds per nm², for the two new faces together.", "The slab's two sides differ, so its energy and stress are their means, and any pair of numbers is in the order of the terminations.", "The slab is bare and stoichiometric. A learned potential (PET-OMat) chose its cut and starting positions, from which r²SCAN relaxed it, with its middle held. A reconstruction may have been missed, and no other thickness was tried."], "values": {"mean_surface_energy_J_per_m2": 2.1, "work_function_eV": [4.56, 4.55], "mean_tensile_surface_stress_averaged_over_directions_N_per_m": 1.7, "outer_atoms_move_out_from_slab_middle_A": [{"Be": -0.26}, {"Pd": -0.14}]}, "structure": {"cell": {"a": 2.812}, "sites": [["Pd", "1a", 0, 0, 0], ["Be", "1b", 0.5, 0.5, 0.5]], "relaxed_in": "r²SCAN", "starting_structure": "a measured one from the Crystallography Open Database", "slab": {"atoms": 20, "thickness_A": 16.2, "surface_cell": {"a": 3.98, "b": 3.98, "gamma": 60.0}}}, "ground_state": {"method": "r²SCAN", "program": "dft", "energy_above_hull_meV_per_atom": 0, "magnetic_order": "none"}, "notes_on_the_results": {"notes": ["Another cut of this face gives 2.08 J/m²."]}, "run_times": {"this_property": ["The learned potential PET-OMat, first guess at the structure, which DFT may not use (2 atoms): 8 s on 4 vCPUs (AMD EPYC).", "The learned potential PET-OMat, screening and relaxations of candidate slabs, 3 runs (at most 112 atoms): from 16 s (1 face) to 43 s (7 faces) on 16 vCPUs (Intel Xeon), summing to 76 s.", "r²SCAN relaxation in a fixed cell, 2 runs (cell with vacuum): 18 s (16 atoms, 130 k-points, 5 steps) and 47 s (24 atoms, 91 k-points, 4 steps) on 4 vCPUs.", "r²SCAN single point, 4 runs: from 13 s (4 atoms, 4,800 k-points) to 1.7 min (16 atoms, 280 k-points, cell with vacuum) on 4 vCPUs, summing to 3.3 min.", "r²SCAN relaxation in a fixed cell, 3 runs (cell with vacuum): from 11 s (12 atoms, 169 k-points, 4 steps) to 57 s (40 atoms, 60 k-points, 5 steps) on 16 vCPUs (AMD EPYC), summing to 83 s.", "r²SCAN single point, 4 runs: from 10 s (2 atoms, 9,600 k-points) to 43 s (4 atoms, 4,480 k-points) on 4 vCPUs (AMD EPYC), summing to 1.8 min.", "r²SCAN single point, 2 runs (cell with vacuum): 21 s (20 atoms, 196 k-points) and 55 s (40 atoms, 112 k-points) on 16 vCPUs (AMD EPYC).", "Together these used 88 vCPU-minutes.", "These runs were for 5 cuts of its faces together."]}}